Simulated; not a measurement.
{"formula": "Bi2CoFeO6", "space_group": "P4mm", "property": "effective masses", "method": {"name": "r²SCAN+U without spin–orbit coupling or phonons, as the bare bands' conductivity masses, averaged over each edge's carriers at 300 K", "program": "The DFT code and BoltzTraP2 26.3.1", "known_error": "We have no test on magnets, whose masses depend strongly on the functional and the U."}, "notes": ["A carrier's mass is the harmonic mean over directions.", "The distance to the next band is the least at one k-point, among the states within 0.1 eV of the edge.", "Spin–orbit coupling on its heavy atoms can change the masses markedly.", "The moments are held in their order, which a real crystal may have lost at 300 K. Another order, even of nearly the same energy, can halve or double a heavy mass.", "Values are capped at 50 mₑ. A heavier mass is only rough, and the interpolation's noise can make it far too light.", "These masses can depend strongly on the U, and with the same U two codes differed by a quarter in one of our tests. Real carriers in such a crystal may hop as small polarons, which are left out.", "The remaining notes are on the crystal's structure and ground state.", "In our tests on oxides, the gap in r²SCAN with a U missed measured ones by 0.5 eV on average, and was about as often too wide as too narrow.", "With spin–orbit coupling a gap in r²SCAN+U is usually too narrow, so it needn't be nearer the real one than the gap without.", "r²SCAN+U can choose the wrong magnetic order, or give one to a crystal that really has none."], "structure": {"cell": {"a": 3.721, "c": 9.536}, "sites": [["Bi", "1a", 0, 0, 0], ["Bi", "1a", 0, 0, 0.4936], ["Co", "1b", 0.5, 0.5, 0.2123], ["Fe", "1b", 0.5, 0.5, 0.7105], ["O", "1b", 0.5, 0.5, 0.3971], ["O", "1b", 0.5, 0.5, 0.9004], ["O", "2c", 0.5, 0, 0.1383], ["O", "2c", 0.5, 0, 0.6327]], "relaxed_in": "r²SCAN+U (U = 2.3 eV on Co and 2.5 eV on Fe)", "starting_structure": "a calculated one from the Materials Project"}, "values": {"electron_mass_mₑ": 2.6, "electron_masses_by_direction_mₑ": {"in the ab plane": 2.4, "along c": 3.2}, "electron_density_of_states_mass_mₑ": 1.7, "effective_density_of_conduction_states_at_300_K_per_cm3": 5.5e+19, "distance_to_the_next_conduction_band_of_its_spin_eV": 0.05, "hole_mass_mₑ": 1.5, "hole_masses_by_direction_mₑ": {"in the ab plane": 1.0, "along c": "over 50"}, "hole_density_of_states_mass_mₑ": 3.8, "effective_density_of_valence_states_at_300_K_per_cm3": 1.8e+20, "distance_to_the_next_valence_band_of_its_spin_eV": 0.0}, "ground_state": {"method": "r²SCAN+U", "program": "dft", "energy_above_hull_meV_per_atom": 34, "magnetic_order": "antiferromagnetic"}, "notes_on_the_results": {"notes": ["Holes: 1.00 mₑ in the ab plane and 430 along c, with a harmonic mean of 1.50. Their density-of-states mass, with all bands and valleys, is 3.78 mₑ. Two bands of one spin meet at the edge.", "The magnetic cell is twice as large as the crystal's primitive cell. That folds the bands, so the next band can be the same one, brought from another wavevector."]}, "run_times": {"this_property": ["r²SCAN+U single point with band energies, 6 runs (20 atoms, 150 k-points, spin-polarised): from 12 s (bands at 1 k-point) to 2.1 min (bands at 320 k-points) on 16 vCPUs (AMD EPYC), summing to 6.3 min.", "BoltzTraP2, band interpolation and Boltzmann transport (20 atoms, 14 bands, 285 irreducible k-points): 6 s on 4 vCPUs (AMD EPYC).", "Together these used 1.7 vCPU-hours."]}}